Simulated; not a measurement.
{"formula": "Fe14AlSi", "space_group": "P4/mmm", "property": "magnetic ground state among collinear orders", "method": {"name": "r²SCAN", "program": "dft", "known_error": "On metals of V to Ni other than oxides and halides in our tests, it told rightly whether a magnet has a net moment or is an antiferromagnet in 82 of 96, made strong magnets' net moments 14% too large on average, and gave moments to 13 of 22 that have no magnetic order. Its competing phases and elements may have used one too. Put on one zero, their energies agreed within 0.13 meV per atom in nine of ten, but about one magnetic run in fifty ended in another state."}, "notes": ["The moments are spins alone, and a site's is that within a sphere whose radius is about 0.4 of its atom's shortest bond.", "A label such as Fe1 counts that element's sites, in the structure's order.", "Moments that are too large can reverse the polarisation's sign, as they do in iron.", "r²SCAN puts the magnetic metals Cr, Fe and Co too low in energy beside many of their compounds, so one that has been made can seem unstable, most of all where that element is among its competing phases.", "In our tests r²SCAN made most magnetic metals' net moments too large, a few by over half. A weak moment can be several times too large, and even a large one may not be real."], "caution": "Some of these results are doubtful; see the notes after them.", "values": {"magnetic_order": "ferromagnetic", "kind_of_order_is_decided_in_this_method": true, "net_moment_μB_per_formula_unit": 35.45, "magnetisation_T": 2.2, "site_moments_μB": {"Fe1": 2.64, "Fe2": 2.65, "Fe3": 2.68, "Fe4": 2.81, "Fe5": 2.65, "Al": -0.14, "Si": -0.12}, "spin_polarisation_at_fermi_level_percent": -36, "list_of_orders": [{"order": "parallel spins", "energy_meV_per_magnetic_atom": 0}, {"order": "spins opposed in none of the Fe2–Fe5 pairs at 2.45 Å, none of the Fe1–Fe5 pairs at 2.48 Å and half of the Fe3–Fe5 pairs at 2.49 Å", "energy_meV_per_magnetic_atom": 80}, {"order": "spins opposed in none of the Fe2–Fe5 pairs at 2.45 Å, all of the Fe1–Fe5 pairs at 2.48 Å and none of the Fe3–Fe5 pairs at 2.49 Å", "energy_meV_per_magnetic_atom": 102}, {"order": "spins opposed in all of the Fe2–Fe5 pairs at 2.45 Å, none of the Fe1–Fe5 pairs at 2.48 Å and none of the Fe3–Fe5 pairs at 2.49 Å", "energy_meV_per_magnetic_atom": 104}]}, "structure": {"cell": {"a": 5.747, "c": 5.677}, "sites": [["Fe", "1a", 0, 0, 0], ["Fe", "1c", 0.5, 0.5, 0], ["Fe", "2e", 0, 0.5, 0.5], ["Fe", "2f", 0, 0.5, 0], ["Fe", "8r", 0.2523, 0.2523, 0.2458], ["Al", "1b", 0, 0, 0.5], ["Si", "1d", 0.5, 0.5, 0.5]], "relaxed_in": "r²SCAN", "starting_structure": "a calculated one from the Alexandria database"}, "ground_state": {"method": "r²SCAN", "program": "dft", "energy_above_hull_meV_per_atom": 11}, "notes_on_the_results": {"notes": ["By their coarse meshes of k-points, the list's energies can be several meV off.", "The polarisation is averaged over about 0.1 eV, and is negative since it favours the minority spin.", "This is the lowest state found from 28 collinear starts. The list's distances and energies, per Fe, are from rougher runs with fewer k-points, on the structure relaxed from parallel spins. With the two compared states relaxed and with the full k-points, the best other state of short period lies 100 meV per Fe higher. An order that turns over less often, as with two layers up and two down, lies closer to parallel spins, at +80 meV per Fe in the rougher runs, but isn't counted as the best other state. The list leaves out further states, from +181 up."]}}